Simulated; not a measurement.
{"series": "Ions by the loss of H from GeH₃₋ₙEtₙ, in the gas", "what_changes": "the number of H ligands that Et replaces, n", "about": "These values are gathered from the members' own records, and the series may have further members that aren't given here. A pair of members is compared in the methods that have both. The methods disagree on it if two put it in opposite orders, each by more than any stated margin, and it's otherwise too close to tell if one is within that margin. Signs are counted likewise. A percentage is null where the mean size is within the margin. Agreement between methods doesn't show that they're right.", "quantities": [{"quantity": "the threshold at 0 K of dissociative attachment, with the electron on what is lost, in eV", "methods_and_checks": ["A threshold is the least energy that an electron has to bring for the parts at rest, with no barrier or resonance calculated, and a negative one means that the step gives out energy. Single points in PySCF, in a triple-zeta basis with diffuse functions (quadruple zeta for CCSD(T)), on ωB97X-D3(BJ) structures, with a shared spin–orbit shift and, unless the value is vertical, zero-point energy. A member may never have been made. Each ion has the lowest form that any start reached. Other isomers weren't searched for, and may lie lower. Thresholds of attachment aren't checked against measurements."], "members": [{"member": "e⁻ + GeH3 → GeH2 + H⁻", "ωB97M-V": 1.6, "PBE0-D3(BJ)": 1.87, "r²SCAN-D4": 1.93, "B2GP-PLYP-D3(BJ)": 1.9, "CCSD(T)": 1.72}, {"member": "e⁻ + GeH2Et → GeHEt + H⁻", "ωB97M-V": 1.55, "PBE0-D3(BJ)": 1.81, "r²SCAN-D4": 1.85, "B2GP-PLYP-D3(BJ)": 1.84, "CCSD(T)": 1.67}, {"member": "e⁻ + GeHEt2 → GeEt2 + H⁻", "ωB97M-V": 1.5, "PBE0-D3(BJ)": 1.75, "r²SCAN-D4": 1.78, "B2GP-PLYP-D3(BJ)": 1.77, "CCSD(T)": 1.61}], "agreement": {"margin": 0.05, "all methods": {"on_each_member's_sign": {"agree": 3, "disagree": 0}, "on_each_pair's_order": {"agree": 1, "disagree": 0, "too_close_to_tell": 2}}, "PBE0-D3(BJ) against ωB97M-V": {"on_each_member's_sign": {"agree": 3, "disagree": 0}, "on_each_pair's_order": {"agree": 1, "disagree": 0, "too_close_to_tell": 2}, "mean_difference": 0.26, "mean_absolute_difference_as_percent_of_the_mean_size": 16.8, "mean_absolute_difference_in_changes_between_members_as_percent_of_their_mean_size": 20.0}, "r²SCAN-D4 against ωB97M-V": {"on_each_member's_sign": {"agree": 3, "disagree": 0}, "on_each_pair's_order": {"agree": 1, "disagree": 0, "too_close_to_tell": 2}, "mean_difference": 0.303, "mean_absolute_difference_as_percent_of_the_mean_size": 19.6, "mean_absolute_difference_in_changes_between_members_as_percent_of_their_mean_size": 50.0}, "B2GP-PLYP-D3(BJ) against ωB97M-V": {"on_each_member's_sign": {"agree": 3, "disagree": 0}, "on_each_pair's_order": {"agree": 1, "disagree": 0, "too_close_to_tell": 2}, "mean_difference": 0.287, "mean_absolute_difference_as_percent_of_the_mean_size": 18.5, "mean_absolute_difference_in_changes_between_members_as_percent_of_their_mean_size": 30.0}, "CCSD(T) against ωB97M-V": {"on_each_member's_sign": {"agree": 3, "disagree": 0}, "on_each_pair's_order": {"agree": 1, "disagree": 0, "too_close_to_tell": 2}, "mean_difference": 0.117, "mean_absolute_difference_as_percent_of_the_mean_size": 7.5, "mean_absolute_difference_in_changes_between_members_as_percent_of_their_mean_size": 10.0}}}, {"quantity": "the threshold at 0 K of dissociative ionisation, in eV", "methods_and_checks": ["A threshold is the least energy that an electron has to bring for the parts at rest, with no barrier or resonance calculated, and a negative one means that the step gives out energy. Single points in PySCF, in a triple-zeta basis with diffuse functions (quadruple zeta for CCSD(T)), on ωB97X-D3(BJ) structures, with a shared spin–orbit shift and, unless the value is vertical, zero-point energy. A member may never have been made. Each ion has the lowest form that any start reached. Other isomers weren't searched for, and may lie lower. The check that follows covers only the members that are marked as within it. On 16 measured thresholds of dissociative ionisation (of halomethanes, three hydrides and three carbonyls), ωB97M-V is off by a mean of 0.25 eV (2.1%), which passes the limit of 3% that was set beforehand, as do its trends."], "members": [{"member": "e⁻ + GeH3 → GeH2⁺ (as loosely held pieces) + H + 2 e⁻", "note": "GeH2⁺ has 2 stretched or broken Ge–H bonds (2.19 Å) and 1 new H–H contact at a bonding distance (0.77 Å). Without the long bonds, its pieces are Ge (Hirshfeld charge +0.82) and H2 (Hirshfeld charge +0.18). So this value isn't comparable with an intact ion's.", "ωB97M-V": 11.1, "PBE0-D3(BJ)": 11.25, "r²SCAN-D4": 11.51, "B2GP-PLYP-D3(BJ)": 11.15, "CCSD(T)": 11.33}, {"member": "e⁻ + GeH2Et → GeHEt⁺ + H + 2 e⁻", "ωB97M-V": 10.47, "PBE0-D3(BJ)": 10.45, "r²SCAN-D4": 10.57, "B2GP-PLYP-D3(BJ)": 10.46, "CCSD(T)": 10.66}, {"member": "e⁻ + GeHEt2 → GeEt2⁺ + H + 2 e⁻", "ωB97M-V": 9.83, "PBE0-D3(BJ)": 9.76, "r²SCAN-D4": 9.87, "B2GP-PLYP-D3(BJ)": 9.81, "CCSD(T)": 10.02}], "agreement": {"margin": 0.05, "all methods": {"on_each_member's_sign": {"agree": 3, "disagree": 0}, "on_each_pair's_order": {"agree": 3, "disagree": 0}}, "PBE0-D3(BJ) against ωB97M-V": {"on_each_member's_sign": {"agree": 3, "disagree": 0}, "on_each_pair's_order": {"agree": 3, "disagree": 0}, "mean_difference": 0.02, "mean_absolute_difference_as_percent_of_the_mean_size": 0.8, "mean_absolute_difference_in_changes_between_members_as_percent_of_their_mean_size": 17.3}, "r²SCAN-D4 against ωB97M-V": {"on_each_member's_sign": {"agree": 3, "disagree": 0}, "on_each_pair's_order": {"agree": 3, "disagree": 0}, "mean_difference": 0.183, "mean_absolute_difference_as_percent_of_the_mean_size": 1.8, "mean_absolute_difference_in_changes_between_members_as_percent_of_their_mean_size": 29.1}, "B2GP-PLYP-D3(BJ) against ωB97M-V": {"on_each_member's_sign": {"agree": 3, "disagree": 0}, "on_each_pair's_order": {"agree": 3, "disagree": 0}, "mean_difference": 0.00667, "mean_absolute_difference_as_percent_of_the_mean_size": 0.3, "mean_absolute_difference_in_changes_between_members_as_percent_of_their_mean_size": 5.5}, "CCSD(T) against ωB97M-V": {"on_each_member's_sign": {"agree": 3, "disagree": 0}, "on_each_pair's_order": {"agree": 3, "disagree": 0}, "mean_difference": 0.203, "mean_absolute_difference_as_percent_of_the_mean_size": 1.9, "mean_absolute_difference_in_changes_between_members_as_percent_of_their_mean_size": 3.1}}}, {"quantity": "the threshold at 0 K of dissociative attachment, with the electron on what remains, in eV", "methods_and_checks": ["A threshold is the least energy that an electron has to bring for the parts at rest, with no barrier or resonance calculated, and a negative one means that the step gives out energy. Single points in PySCF, in a triple-zeta basis with diffuse functions (quadruple zeta for CCSD(T)), on ωB97X-D3(BJ) structures, with a shared spin–orbit shift and, unless the value is vertical, zero-point energy. A member may never have been made. Each ion has the lowest form that any start reached. Other isomers weren't searched for, and may lie lower. Thresholds of attachment aren't checked against measurements."], "members": [{"member": "e⁻ + GeH3 → GeH2⁻ + H", "ωB97M-V": 1.35, "PBE0-D3(BJ)": 1.29, "r²SCAN-D4": 1.31, "B2GP-PLYP-D3(BJ)": 1.38, "CCSD(T)": 1.38}, {"member": "e⁻ + GeH2Et → GeHEt⁻ + H", "ωB97M-V": 1.56, "PBE0-D3(BJ)": 1.51, "r²SCAN-D4": 1.52, "B2GP-PLYP-D3(BJ)": 1.56, "CCSD(T)": 1.56}, {"member": "e⁻ + GeHEt2 → GeEt2⁻ + H", "ωB97M-V": 1.69, "PBE0-D3(BJ)": 1.66, "r²SCAN-D4": 1.66, "B2GP-PLYP-D3(BJ)": 1.69, "CCSD(T)": 1.68}], "agreement": {"margin": 0.05, "all methods": {"on_each_member's_sign": {"agree": 3, "disagree": 0}, "on_each_pair's_order": {"agree": 3, "disagree": 0}}, "PBE0-D3(BJ) against ωB97M-V": {"on_each_member's_sign": {"agree": 3, "disagree": 0}, "on_each_pair's_order": {"agree": 3, "disagree": 0}, "mean_difference": -0.0467, "mean_absolute_difference_as_percent_of_the_mean_size": 3.0, "mean_absolute_difference_in_changes_between_members_as_percent_of_their_mean_size": 8.8}, "r²SCAN-D4 against ωB97M-V": {"on_each_member's_sign": {"agree": 3, "disagree": 0}, "on_each_pair's_order": {"agree": 3, "disagree": 0}, "mean_difference": -0.0367, "mean_absolute_difference_as_percent_of_the_mean_size": 2.4, "mean_absolute_difference_in_changes_between_members_as_percent_of_their_mean_size": 2.9}, "B2GP-PLYP-D3(BJ) against ωB97M-V": {"on_each_member's_sign": {"agree": 3, "disagree": 0}, "on_each_pair's_order": {"agree": 3, "disagree": 0}, "mean_difference": 0.01, "mean_absolute_difference_as_percent_of_the_mean_size": 0.7, "mean_absolute_difference_in_changes_between_members_as_percent_of_their_mean_size": 8.8}, "CCSD(T) against ωB97M-V": {"on_each_member's_sign": {"agree": 3, "disagree": 0}, "on_each_pair's_order": {"agree": 3, "disagree": 0}, "mean_difference": 0.00667, "mean_absolute_difference_as_percent_of_the_mean_size": 0.9, "mean_absolute_difference_in_changes_between_members_as_percent_of_their_mean_size": 11.8}}}]}